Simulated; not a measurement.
{"formula": "Li2W2O7", "space_group": "P-1", "property": "point defect", "of": {"defect": "Sm on Li's site", "site": ["Li", "2i", 0.3093, 0.2394, 0.4046]}, "method": {"name": "r²SCAN supercell at one k-point, searched from several starting structures in PBEsol, corrected for its size, and set against HSE06's band edges, with the 4f electrons of Sm held in the core, as many as Sm³⁺ has", "program": "VASP 6.6.1, with our DFT code for the band edges and the permittivity, and pydefect 0.10.1 for the correction", "known_error": "This sort of defect wasn't checked systematically, but donors' levels deeper than 0.1 eV were 0.4 eV from measured ones on average, and anion vacancies' 0.6 eV; any level at which the 4f shell of Sm gains or loses an electron is missing, and so is any charge that needs one; formation energies were 0.5 eV off for Schottky and Frenkel pairs, nearly all in halides, and a like calculation of neutral oxygen vacancies was 0.8 eV off."}, "notes": ["Charges from +2 to 0 were calculated, in a supercell of 88 atoms whose images lie 9.6 Å apart. There, at one mean-value k-point, away from Γ, VASP relaxed eleven defect structures with PBEsol, and then, with r²SCAN, the best at each charge that the defect held. A relaxation stops, often at its first step in the second functional, once it is predicted to gain under 4 meV more in the first or 8 meV in the second, and that gain is counted. One that runs out of steps may have up to 50 meV left. The size correction (after Kumagai and Oba) uses a static permittivity of 5.9 to 11.6 by axis. Of two sites it is on the one that is lowest at a charge of +2, by 0.65 eV in PBEsol. Its other charges were started only there, and on another site its levels may differ.", "The band edges are HSE06's, by our DFT code, 5.1 eV apart. Aligned by the mean electrostatic potential, HSE06's valence-band top lies 0.71 eV below r²SCAN's, and its conduction-band bottom 0.43 eV above r²SCAN's, whose gap is 3.96 eV with the supercell's settings. These values leave out spin–orbit coupling, which narrows the ground state's gap by 0.03 eV. Unless it is said below, a deep level stays put while those edges move, so its depth changes by that edge's shift.", "The 4f electrons of Sm are held in the core, so any band edge, level or trapping that they would bring is left out.", "Only the nearest neighbours are listed, so longer bonds may be left out.", "The remaining notes are on the crystal's structure and ground state.", "In a wide-gap oxide of Ti, V, Nb, Ta, Mo or W, the gap in r²SCAN is typically 0 to 15% below the measured edge of absorption, by our tests."], "caution": "Some of these results are doubtful; see the notes after them.", "structure": {"cell": {"a": 5.06, "b": 7.049, "c": 8.33, "alpha": 69.66, "beta": 77.44, "gamma": 84.82}, "sites": [["Li", "2i", 0.3093, 0.2394, 0.4046], ["Li", "2i", 0.1409, 0.5024, 0.7666], ["W", "2i", 0.1873, 0.9507, 0.8354], ["W", "2i", 0.3017, 0.7466, 0.3221], ["O", "2i", 0.0497, 0.1063, 0.6323], ["O", "2i", 0.0799, 0.7118, 0.8679], ["O", "2i", 0.1801, 0.9144, 0.0749], ["O", "2i", 0.1789, 0.5217, 0.3201], ["O", "2i", 0.3553, 0.6868, 0.5362], ["O", "2i", 0.3529, 0.2522, 0.7999], ["O", "2i", 0.4607, 0.0623, 0.266]], "relaxed_in": "r²SCAN", "starting_structure": "a calculated one from the Materials Project"}, "values": {"stable_charges": null, "transition_levels": null, "formation_energy_with_fermi_level_at_valence_band_top_eV": null, "formation_energy_with_fermi_level_in_mid_gap_eV": null}, "ground_state": {"method": "r²SCAN", "program": "our DFT code", "energy_above_hull_meV_per_atom": 0, "magnetic_order": "none"}, "notes_on_the_results": {"notes": ["The defect's levels aren't settled, since at a charge of +1 a run didn't finish or didn't settle.", "The study goes on without counting those runs of the defect, so none of the numbers below is settled. As the Fermi level rises through the gap, the defect's charge goes from +2 to +1, then 0. (+2/+1) lies 3.66 eV above the valence-band top and 1.45 eV below the conduction-band bottom: its electron traps itself on a single W (one with 6 O neighbours). That comes from the closed shell's own orbital, counted from the band edge, which avoids the self-interaction that spreads such a carrier. This level moves with that edge, so HSE06's shift is no part of its depth. (+1/0) isn't settled: at a charge of 0, a further electron may well be held like the one before it, but this method can't show by how much. It isn't known whether the defect can turn negative.", "At a charge of +2, it has 7 O at 2.22 to 2.54 Å, where Li had 4 O at 1.97 to 2.03 Å, and lies 0.8 Å off the site, and one Li atom has moved 0.9 Å away from the defect's site. At a charge of +1 the defect has the trapped electron. 71% of its orbital is on one W, with 8% on one O nearby. The W's 6 bonds to O, of 1.73 to 2.31 Å, change by between −0.02 and +0.11 Å.", "Formation energy, not settled: −0.44 eV with the Fermi level in mid-gap (−5.55 eV at the valence-band top and 2.98 eV or less at the conduction-band bottom), under the conditions of growth that favour the defect most, with chemical potentials, counted from the elements at 0 K, of −6.63 eV for Sm and −2.56 eV for Li, in equilibrium with solid Li₂WO₄ from the Materials Project, solid W₁₇O₄₇ from the Materials Project and solid LiSmW₂O₈ from the Materials Project. Where the energy is below zero, the defect would form until it had moved the Fermi level.", "At a charge of +1 the defect can capture a hole from the valence-band top, which frees 3.66 eV. Its luminescence isn't settled, since its levels aren't, so these numbers are only for information. The atoms then move, by 2.5 amu^½ Å in mass-weighted distance, and give 1.00 eV to phonons, so the emission peaks at 2.66 eV. Of that relaxation, 0.36 eV is the correction for the cell's size, mostly for the ions' polarisation beyond it. The motion and its forces are only those within the cell. By the forces that set off that motion, the phonons' mean energy is 84 meV, and so the Huang–Rhys factor is 12. That makes the band 0.68 eV wide at half its height in the cold, and 0.71 eV at 300 K. The two states' parabolas cross 1.8 eV up, which is the classical barrier to capture without light. Any error in HSE06's gap passes into these energies.", "The remaining notes are on the crystal's structure and ground state.", "The crystal's relaxation moved far from the starting structure."]}, "run_times": {"this_property": ["Our DFT code, r²SCAN single point (22 atoms, 45 k-points): 18 s on 4 vCPUs (AMD EPYC).", "Our DFT code, HSE06 single point with band energies (22 atoms, 24 k-points, bands at 4 k-points): 87 s on 16 vCPUs (AMD EPYC).", "Our DFT code, r²SCAN single point with band energies (22 atoms, 72 k-points, bands at 4 k-points): 10 s on 16 vCPUs (AMD EPYC).", "Our DFT code, r²SCAN DFPT Γ-point phonons, permittivity and Born charges with their ground state (22 atoms, 45 k-points, further k-points of its own for the field's response): 45 s on 16 vCPUs (AMD EPYC).", "pydefect, finite-size charge corrections, 15 runs: 2 to 6 s each on 4 vCPUs (AMD EPYC), summing to 47 s.", "Its runs, timed or not, include those on the perfect crystal, and any on an element, but not those behind its hull of competing phases."]}}